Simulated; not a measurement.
{"formula": "MnCoAlSi", "space_group": "Pmmm", "property": "plasma frequency and Fermi velocity", "method": {"name": "r²SCAN", "program": "The DFT code and BoltzTraP2 26.3.1", "known_error": "In our tests on 28 metals, its plasma frequencies missed the measured ones by 13% in the median and were mostly too high, most of all in the magnets Fe and FeSn, at 1.7 and 2.6 times the measured."}, "notes": ["BoltzTraP2 interpolated the bands from 702 irreducible k-points. The sums over the Fermi surface are at 300 K, without spin–orbit coupling. The plasma frequency is Drude's, unscreened. All electrons are taken to have one mean free path λ, which isn't calculated. Correlations that make electrons heavier are left out.", "These are the figures of the magnetic order that is given, and can change much with that order.", "The remaining notes are on the crystal's structure and ground state.", "r²SCAN puts the magnetic metals Cr, Fe and Co too low in energy beside many of their compounds, so one that has been made can seem unstable, most of all where that element is among its competing phases.", "r²SCAN can give a metal moments that are too large, or that the real one lacks, and can choose the wrong order."], "values": {"plasma_frequency_eV": 4.74, "rms_fermi_velocity_1e5_m_per_s": 5.31, "resistivity_times_mean_free_path_1e-16_ohm_m2": 12.0, "lowest_plasma_frequency_eV": 4.43, "highest_plasma_frequency_eV": 5.09, "resistivity_times_mean_free_path_along_best_axis_1e-16_ohm_m2": 9.95, "resistivity_times_mean_free_path_along_worst_axis_1e-16_ohm_m2": 14.0, "spin_polarisation_of_current_percent": -35}, "structure": {"cell": {"a": 2.781, "b": 3.967, "c": 4.026}, "sites": [["Mn", "1a", 0, 0, 0], ["Co", "1g", 0, 0.5, 0.5], ["Al", "1d", 0.5, 0, 0.5], ["Si", "1f", 0.5, 0.5, 0]], "relaxed_in": "r²SCAN", "starting_structure": "a calculated one from the Alexandria database"}, "ground_state": {"method": "r²SCAN", "program": "dft", "energy_above_hull_meV_per_atom": 105, "magnetic_order": "ferrimagnetic"}, "notes_on_the_results": {"notes": ["The plasma frequency is 5.09 eV along a, 4.68 along b and 4.43 along c, with a root mean square of 4.74.", "The resistivity times λ is 9.95 × 10⁻¹⁶ Ω m² along a, 12.8 along b and 14.0 along c, with a harmonic mean of 12.0.", "The mean plasma frequency is 2.71 eV for the majority spin and 3.89 eV for the minority spin, which add in squares. In these sums the two spins have 0.06 and 0.28 states per eV and atom, with root-mean-square velocities of 7.39 and 4.78 × 10⁵ m/s. With one relaxation time, the current's spin polarisation is 35%, in favour of the minority spin."]}, "run_times": {"this_property": ["r²SCAN single point with band energies, 3 runs (4 atoms, 4,608 k-points, spin-polarised): from 13 s (bands at 271 k-points) to 18 s (bands at 320 k-points) on 16 vCPUs (AMD EPYC), summing to 46 s.", "BoltzTraP2, band interpolation and Boltzmann transport, 2 runs (4 atoms, 8 bands): 12 s (271 irreducible k-points) and 12 s (702 irreducible k-points) on 4 vCPUs (AMD EPYC).", "Together these used 14 vCPU-minutes."]}}